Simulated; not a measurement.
{"formula": "Sr2MgPt4In3", "space_group": "P-4m2", "property": "electric field gradients and quadrupole couplings", "method": {"name": "r²SCAN", "program": "dft", "known_error": "These runs use's own PAW data, which differ from the ground state's."}, "notes": ["The gradients are for atoms at rest. Vzz is the tensor's principal value of largest size. A coupling is the size of eQVzz/h, for the isotope's tabulated quadrupole moment Q (Stone, IAEA, INDC(NDS)-0833, 2021). A site's number counts its element's sites in the structure's order.", "Spin–orbit coupling is left out, which can move the gradients at and beside Pt and In. In our tests it moved some heavy elements' by next to nothing, and Bi's in Bi₂Se₃ by over half."], "caution": "Some of these results are doubtful; see the notes after them.", "structure": {"cell": {"a": 4.631, "c": 10.77}, "sites": [["Sr", "2g", 0, 0.5, 0.2627], ["Mg", "1a", 0, 0, 0], ["Pt", "1c", 0.5, 0.5, 0.5], ["Pt", "1d", 0, 0, 0.5], ["Pt", "2g", 0, 0.5, 0.8704], ["In", "1b", 0.5, 0.5, 0], ["In", "2g", 0, 0.5, 0.6245]], "relaxed_in": "r²SCAN", "starting_structure": "a calculated one from the Alexandria database"}, "values": {"sites": {"Sr": {"Vzz_1e21_V_per_m2": 0.72, "asymmetry": 0.93, "isotope": "87Sr", "quadrupole_coupling_size_MHz": 5.3, "highest_NQR_line_MHz": 0.818}, "Mg": {"Vzz_1e21_V_per_m2": 0.96, "asymmetry": 0.0, "isotope": "25Mg", "quadrupole_coupling_size_MHz": 4.62, "highest_NQR_line_MHz": 1.38}, "Pt1": {"Vzz_1e21_V_per_m2": 13.8, "asymmetry": 0.0, "Vzz_axis": "along c"}, "Pt2": {"Vzz_1e21_V_per_m2": 13.0, "asymmetry": 0.0, "Vzz_axis": "along c"}, "Pt3": {"Vzz_1e21_V_per_m2": 13.0, "asymmetry": 0.67, "Vzz_axis": "at right angles to c"}, "In1": {"Vzz_1e21_V_per_m2": 3.81, "asymmetry": 0.0, "isotope": "115In", "quadrupole_coupling_size_MHz": 71.1, "highest_NQR_line_MHz": 11.9}, "In2": {"Vzz_1e21_V_per_m2": -5.65, "asymmetry": 0.06, "isotope": "115In", "quadrupole_coupling_size_MHz": 106, "highest_NQR_line_MHz": 17.6}}}, "ground_state": {"method": "r²SCAN", "program": "dft", "energy_above_hull_meV_per_atom": 57, "magnetic_order": "none"}, "notes_on_the_results": {"notes": ["By Löwdin's projections in the DFT code, Pt1's d orbitals hold 9.16 electrons, and dxy + dx²−y² − (dxz + dyz)/2 − dz² is −0.06, with z along the axis of Vzz; Pt2's d orbitals hold 9.15 electrons, and dxy + dx²−y² − (dxz + dyz)/2 − dz² is −0.05, with z along the axis of Vzz; Pt3's d orbitals hold 9.26 electrons, and dxy + dx²−y² − (dxz + dyz)/2 − dz² is −0.11, with z along the axis of Vzz. These counts move charge from anions to cations, so they compare only between sites with like neighbours, and to about 0.03 electron. A positive imbalance makes Vzz more positive, but uneven p orbitals, which aren't counted, often outweigh it.", "The gradient at Pt1, Pt2 and Pt3 is what is left of large parts that cancel.", "At Sr, Mg, In1 and In2, a coarser mesh of k-points may change the gradient by up to a quarter, or by 0.04 × 10²¹ V/m² where it is small.", "We haven't compared a gradient at Pt1, Pt2 and Pt3 with measurement, so the known error doesn't cover it.", "Where the asymmetry is near 1, Vzz's sign and axis say little."]}, "run_times": {"this_property": ["r²SCAN single point with electric field gradients (10 atoms, 1,690 k-points): 96 s on 4 vCPUs (Intel Xeon).", "r²SCAN single point with electric field gradients on a coarser k-mesh as a check (10 atoms, 784 k-points): 38 s on 4 vCPUs (Intel Xeon).", "r²SCAN single point (10 atoms, 384 k-points): 38 s on 4 vCPUs (AMD EPYC).", "Together these used 11 vCPU-minutes."]}}